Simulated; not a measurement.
{"formula": "MgTe2F10", "space_group": "Ibam", "property": "relaxed structure and formation energy", "method": {"name": "r²SCAN+rVV10", "program": "our DFT code", "known_error": "On crystals of molecules or chains in our tests, it missed measured formation enthalpies by 0.07 eV per atom and volumes by 3% on average; but in 131 F-rich crystals, r²SCAN+rVV10, mostly without a U, made every volume smaller than the measured one, by 6% on average. Its competing phases and elements may have used any of our builds. Put on one zero, their energies agreed within 0.13 meV per atom in nine of ten, but about one magnetic run in fifty ended in another state."}, "notes": ["DFT took every step of the relaxation. No distortion of lower symmetry was looked for, except any that an order of spins or orbitals brings, so the crystal may be unstable against one.", "The values with spin–orbit coupling rest on a further run, with no atom moved. All the others leave it out. In our tests on six compounds, our DFT code and VASP differed by 0.01 eV per atom on average in the coupling's effect on the formation energy.", "The hull is built from a list of measured and predicted phases of these elements, in the same method. Most of those were relaxed by a learned potential and then loosely by DFT, which in a few left the potential's cell as it was.", "A label such as F1 counts that element's sites, in the structure's order.", "The formation energy is relative to hcp Mg, trigonal Te and F₂ molecules.", "The gap of a halide in r²SCAN+rVV10 is typically 25 to 35% too narrow, by our tests."], "caution": "Some of these results are doubtful; see the notes after them.", "values": {"formation_energy_eV_per_atom": -2.586, "energy_above_hull_meV_per_atom": 55, "cohesive_energy_eV_per_atom": 3.79, "band_gap_eV": 5.69, "gap_is_direct": false, "least_direct_gap_eV": 5.94, "density_g_per_cm3": 4.44, "volume_Å3_per_atom": 13.5, "magnetic_order": "none", "formation_energy_with_spin_orbit_eV_per_atom": -2.574, "band_gap_with_spin_orbit_eV": 5.62, "least_direct_gap_with_spin_orbit_eV": 5.86, "dimensions_of_bonding": 1, "is_polar": false, "nearest_neighbours_Å": {"Te–F": 1.89, "Mg–F": 1.9}, "neighbours": {"Mg": "4 F at 1.90 Å [MgF₄ tetrahedron, angles 101 to 124°]", "Te": "5 F (1 at 1.89, 2 at 1.92 and 2 at 2.09 Å)", "F1": "1 Te at 1.89 Å", "F2": "1 Te at 1.92 Å", "F3": "1 Mg at 1.90 Å and 1 Te at 2.09 Å"}, "lowest_mixture_of_other_formulas": [{"formula": "TeF4", "space_group": "P2_12_12_1", "share_of_atoms": 0.769, "formation_energy_eV_per_atom": -2.272, "structure_is_from": "the Materials Project"}, {"formula": "MgF2", "space_group": "P4_2/mnm", "share_of_atoms": 0.231, "formation_energy_eV_per_atom": -3.872, "structure_is_from": "the Materials Project"}], "energy_above_that_mixture_meV_per_atom": 55}, "structure": {"cell": {"a": 4.365, "b": 17.076, "c": 9.415}, "sites": [["Mg", "4a", 0, 0, 0.25], ["Te", "8j", 0.0717, 0.3521, 0], ["F", "8j", 0.2245, 0.5674, 0], ["F", "16k", 0.2052, 0.3075, 0.364], ["F", "16k", 0.2354, 0.429, 0.1554]], "relaxed_in": "r²SCAN+rVV10", "before_relaxation": {"source": "a guess, made by putting other elements into another crystal's structure, and relaxing or resizing it with learned potentials", "space_group": "C2/c", "cell": {"a": 18.367, "b": 4.647, "c": 10.279, "beta": 110.21}, "sites": [["Mg", "4e", 0, 0.0894, 0.25], ["Te", "8f", 0.1448, 0.3469, 0.6145], ["F", "8f", 0.0625, 0.1885, 0.7032], ["F", "8f", 0.0735, 0.2693, 0.4055], ["F", "8f", 0.0733, 0.3455, 0.0852], ["F", "8f", 0.1978, 0.4472, 0.2835], ["F", "8f", 0.199, 0.4008, 0.0351]]}}, "notes_on_the_results": {"notes": ["The crystal's relaxation began in space group C2/c with 26 atoms in the primitive cell, and ended within 0.03 Å of the higher symmetry of space group Ibam.", "Through its 4 F, Mg shares corners with 4 Te. Through its 5 F, Te shares corners with 2 Mg.", "The strongest bonds, judged by their lengths, form chains, and the shortest contact between those is F–F at 2.72 Å.", "Started from a learned potential's guess instead, DFT ends with 14 of the 26 atoms over 0.15 Å from the places that are given, by up to 0.42 Å for Mg, in a cell that is strained by up to 7%. That is 16 meV lower for all 26 atoms together, though on another k-mesh.", "Another structure of this formula, one built by analogy with a form of BaTe₂F₁₀, in space group C2/c, is level with the crystal, and has nearly the same volume.", "No moments survive from a start with parallel spins.", "The band gap is indirect, from a point near k = (0.45, 1, 0) to Γ. The least direct gap lies at Γ. Here k is in the reciprocal axes of the conventional cell."]}, "run_times": {"relaxation_and_ground_state": ["The learned potential PET-MAD, first guess at the structure, which DFT may not use (26 atoms): 13 s on 4 vCPUs (AMD EPYC).", "Our DFT code, r²SCAN+rVV10 single point, 2 runs (26 atoms, spin-polarised): 11 s (36 k-points) and 11 s (24 k-points) on 16 vCPUs (AMD EPYC).", "Our DFT code, r²SCAN+rVV10 single point (26 atoms, 20 k-points): 13 s on 4 vCPUs (AMD EPYC).", "Our DFT code, r²SCAN+rVV10 relaxation, 8 runs (26 atoms): from 7 s (36 k-points, 2 steps) to 71 s (36 k-points, 20 steps) on 16 vCPUs (AMD EPYC), summing to 2.9 min.", "Our DFT code, r²SCAN+rVV10 single point with band energies, 2 runs (26 atoms, 36 k-points): 9 s (bands at 15 k-points) and 12 s (bands at 65 k-points) on 16 vCPUs (AMD EPYC).", "Our DFT code, r²SCAN+rVV10+SOC single point with band energies (26 atoms, 20 k-points, bands at 12 k-points): 20 s on 16 vCPUs (AMD EPYC).", "Together these used 64 vCPU-minutes."]}}